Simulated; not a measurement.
{"series": "A molecule parts over two of the surface's atoms (the etchant: HX; the proton's relay: none; the surface: bare GaSb(110); the earlier steps: 1 × HX on one Ga; the atoms to which its halves are drawn: Ga and Sb)", "what_changes": "the halogen X", "about": "These values are gathered from the members' own records, and the series may have further members that aren't given here. A pair of members is compared in the methods that have both. The methods disagree on it if two put it in opposite orders, each by more than any stated margin, and it's otherwise too close to tell if one is within that margin. Signs are counted likewise. A percentage is null where the mean size is within the margin. Agreement between methods doesn't show that they're right.", "quantities": [{"quantity": "the barrier from the lowest earlier minimum on the surface to the saddle, in eV", "methods_and_checks": ["Plane-wave PAW DFT on slabs in VASP 6.6.1, with no zero-point terms. A learned potential proposed the structures, r²SCAN+rVV10 converged them, and any other method is a single point on those. This sort of step hasn't been checked against measurements. Where 17 saddles from the same search were set against experiments, mostly for small molecules on silicon and metals, r²SCAN+rVV10's energy from the gas was off by 0.38 eV on average (70% of their mean size), and too low in 16. These checks, and any counts of repeated searches, are from calculations in our DFT code, another code. The quickest 26 of 28 steps that were searched afresh in both codes had the same sort of outcome, though in one a search found only a part of the path. Their r²SCAN+rVV10 barriers and other energies differed by a mean 0.018 eV (under 2%), and by at most 0.05 eV but for two reaction energies (0.13 and 0.28 eV), whose searches probably found different products. The other 2 weren't compared. RPBE has no dispersion term, so can put a state that dispersion binds, as it does a large adsorbed molecule, far too high. The methods' agreement is therefore also counted without it."], "members": [{"member": "F", "note": "Its own record lists a doubt. In its path's product the new halogen also bridges to a second cation, Ga53. ", "r²SCAN+rVV10": 0.71, "HSE06-D3(BJ)": 0.73, "rev-vdW-DF2": 0.71, "RPBE": 0.75}, {"member": "Cl", "note": "The reacting atom loses a halogen on the way, so the path doesn't end in the named product. Its path starts after some of the surface's atoms have changed their bonds, whose barrier wasn't calculated."}, {"member": "Br", "note": "Its own record lists a doubt. Its path starts with one bond already parted, for which no saddle was located. On its path the gas has already split at other atoms by the path's start, at -1.16 eV in r²SCAN+rVV10, and the way on to the named cation is uphill. In its path's product the new halogen also bridges to a second cation, Ga50.", "r²SCAN+rVV10": 0.91, "HSE06-D3(BJ)": 1.04, "rev-vdW-DF2": 0.75, "RPBE": 0.69}], "agreement": {"margin": 0.03, "all methods but RPBE": {"on_each_member's_sign": {"agree": 2, "disagree": 0}, "on_each_pair's_order": {"agree": 1, "disagree": 0}}, "all methods": {"on_each_member's_sign": {"agree": 2, "disagree": 0}, "on_each_pair's_order": {"agree": 0, "disagree": 1}}, "HSE06-D3(BJ) against r²SCAN+rVV10": {"on_each_member's_sign": {"agree": 2, "disagree": 0}, "on_each_pair's_order": {"agree": 1, "disagree": 0}, "mean_difference": 0.075, "mean_absolute_difference_as_percent_of_the_mean_size": 9.3, "mean_absolute_difference_in_changes_between_members_as_percent_of_their_mean_size": 55.0}, "rev-vdW-DF2 against r²SCAN+rVV10": {"on_each_member's_sign": {"agree": 2, "disagree": 0}, "on_each_pair's_order": {"agree": 1, "disagree": 0}, "mean_difference": -0.08, "mean_absolute_difference_as_percent_of_the_mean_size": 9.9, "mean_absolute_difference_in_changes_between_members_as_percent_of_their_mean_size": 80.0}, "RPBE against r²SCAN+rVV10": {"on_each_member's_sign": {"agree": 2, "disagree": 0}, "on_each_pair's_order": {"agree": 0, "disagree": 1}, "mean_difference": -0.09, "mean_absolute_difference_as_percent_of_the_mean_size": 16.0, "mean_absolute_difference_in_changes_between_members_as_percent_of_their_mean_size": 130.0}}}, {"quantity": "the largest rise on the whole way from the reactants to the products, any desorption included, in eV", "methods_and_checks": ["Plane-wave PAW DFT on slabs in VASP 6.6.1, with no zero-point terms. A learned potential proposed the structures, r²SCAN+rVV10 converged them, and any other method is a single point on those. This sort of step hasn't been checked against measurements. Where 17 saddles from the same search were set against experiments, mostly for small molecules on silicon and metals, r²SCAN+rVV10's energy from the gas was off by 0.38 eV on average (70% of their mean size), and too low in 16. These checks, and any counts of repeated searches, are from calculations in our DFT code, another code. The quickest 26 of 28 steps that were searched afresh in both codes had the same sort of outcome, though in one a search found only a part of the path. Their r²SCAN+rVV10 barriers and other energies differed by a mean 0.018 eV (under 2%), and by at most 0.05 eV but for two reaction energies (0.13 and 0.28 eV), whose searches probably found different products. The other 2 weren't compared. RPBE has no dispersion term, so can put a state that dispersion binds, as it does a large adsorbed molecule, far too high. The methods' agreement is therefore also counted without it."], "members": [{"member": "F", "note": "Its own record lists a doubt. In its path's product the new halogen also bridges to a second cation, Ga53. ", "r²SCAN+rVV10": 0.71, "HSE06-D3(BJ)": 0.73, "rev-vdW-DF2": 0.71, "RPBE": 0.75}, {"member": "Cl", "note": "The reacting atom loses a halogen on the way, so the path doesn't end in the named product. Its path starts after some of the surface's atoms have changed their bonds, whose barrier wasn't calculated."}, {"member": "Br", "note": "Its own record lists a doubt. Its path starts with one bond already parted, for which no saddle was located. On its path the gas has already split at other atoms by the path's start, at -1.16 eV in r²SCAN+rVV10, and the way on to the named cation is uphill. In its path's product the new halogen also bridges to a second cation, Ga50.", "r²SCAN+rVV10": 0.91, "HSE06-D3(BJ)": 1.04, "rev-vdW-DF2": 0.75, "RPBE": 0.69}], "agreement": {"margin": 0.03, "all methods but RPBE": {"on_each_member's_sign": {"agree": 2, "disagree": 0}, "on_each_pair's_order": {"agree": 1, "disagree": 0}}, "all methods": {"on_each_member's_sign": {"agree": 2, "disagree": 0}, "on_each_pair's_order": {"agree": 0, "disagree": 1}}, "HSE06-D3(BJ) against r²SCAN+rVV10": {"on_each_member's_sign": {"agree": 2, "disagree": 0}, "on_each_pair's_order": {"agree": 1, "disagree": 0}, "mean_difference": 0.075, "mean_absolute_difference_as_percent_of_the_mean_size": 9.3, "mean_absolute_difference_in_changes_between_members_as_percent_of_their_mean_size": 55.0}, "rev-vdW-DF2 against r²SCAN+rVV10": {"on_each_member's_sign": {"agree": 2, "disagree": 0}, "on_each_pair's_order": {"agree": 1, "disagree": 0}, "mean_difference": -0.08, "mean_absolute_difference_as_percent_of_the_mean_size": 9.9, "mean_absolute_difference_in_changes_between_members_as_percent_of_their_mean_size": 80.0}, "RPBE against r²SCAN+rVV10": {"on_each_member's_sign": {"agree": 2, "disagree": 0}, "on_each_pair's_order": {"agree": 0, "disagree": 1}, "mean_difference": -0.09, "mean_absolute_difference_as_percent_of_the_mean_size": 16.0, "mean_absolute_difference_in_changes_between_members_as_percent_of_their_mean_size": 130.0}}}, {"quantity": "the saddle's energy from the gas, in eV", "methods_and_checks": ["Plane-wave PAW DFT on slabs in VASP 6.6.1, with no zero-point terms. A learned potential proposed the structures, r²SCAN+rVV10 converged them, and any other method is a single point on those. This sort of step hasn't been checked against measurements. Where 17 saddles from the same search were set against experiments, mostly for small molecules on silicon and metals, r²SCAN+rVV10's energy from the gas was off by 0.38 eV on average (70% of their mean size), and too low in 16. These checks, and any counts of repeated searches, are from calculations in our DFT code, another code. The quickest 26 of 28 steps that were searched afresh in both codes had the same sort of outcome, though in one a search found only a part of the path. Their r²SCAN+rVV10 barriers and other energies differed by a mean 0.018 eV (under 2%), and by at most 0.05 eV but for two reaction energies (0.13 and 0.28 eV), whose searches probably found different products. The other 2 weren't compared. RPBE has no dispersion term, so can put a state that dispersion binds, as it does a large adsorbed molecule, far too high. The methods' agreement is therefore also counted without it."]}, {"quantity": "the adsorption energy, in eV", "methods_and_checks": ["Plane-wave PAW DFT on slabs in VASP 6.6.1, with no zero-point terms. A learned potential proposed the structures, r²SCAN+rVV10 converged them, and any other method is a single point on those. This sort of step hasn't been checked against measurements. Where 17 saddles from the same search were set against experiments, mostly for small molecules on silicon and metals, r²SCAN+rVV10's energy from the gas was off by 0.38 eV on average (70% of their mean size), and too low in 16. These checks, and any counts of repeated searches, are from calculations in our DFT code, another code. The quickest 26 of 28 steps that were searched afresh in both codes had the same sort of outcome, though in one a search found only a part of the path. Their r²SCAN+rVV10 barriers and other energies differed by a mean 0.018 eV (under 2%), and by at most 0.05 eV but for two reaction energies (0.13 and 0.28 eV), whose searches probably found different products. The other 2 weren't compared. RPBE has no dispersion term, so can put a state that dispersion binds, as it does a large adsorbed molecule, far too high. The methods' agreement is therefore also counted without it."]}, {"quantity": "the reaction energy, in eV", "methods_and_checks": ["Plane-wave PAW DFT on slabs in VASP 6.6.1, with no zero-point terms. A learned potential proposed the structures, r²SCAN+rVV10 converged them, and any other method is a single point on those. This sort of step hasn't been checked against measurements. Where 17 saddles from the same search were set against experiments, mostly for small molecules on silicon and metals, r²SCAN+rVV10's energy from the gas was off by 0.38 eV on average (70% of their mean size), and too low in 16. These checks, and any counts of repeated searches, are from calculations in our DFT code, another code. The quickest 26 of 28 steps that were searched afresh in both codes had the same sort of outcome, though in one a search found only a part of the path. Their r²SCAN+rVV10 barriers and other energies differed by a mean 0.018 eV (under 2%), and by at most 0.05 eV but for two reaction energies (0.13 and 0.28 eV), whose searches probably found different products. The other 2 weren't compared. RPBE has no dispersion term, so can put a state that dispersion binds, as it does a large adsorbed molecule, far too high. The methods' agreement is therefore also counted without it."], "members": [{"member": "F", "note": "Its own record lists a doubt. In its path's product the new halogen also bridges to a second cation, Ga53. Its path ends as *GaF–F + H (on 1 Sb), where F63 is shared with Ga53. This value counts from a form of the surface 0.35 eV below the prepared one in r²SCAN+rVV10. ", "r²SCAN+rVV10": -0.08, "HSE06-D3(BJ)": 0.15, "rev-vdW-DF2": -0.01, "RPBE": 0.41}, {"member": "Cl", "note": "Other bonds changed too, so its value isn't this step's. Its path starts after some of the surface's atoms have changed their bonds, whose barrier wasn't calculated."}, {"member": "Br", "note": "Its own record lists a doubt. On its path the gas has already split at other atoms by the path's start, at -1.16 eV in r²SCAN+rVV10, and the way on to the named cation is uphill. In its path's product the new halogen also bridges to a second cation, Ga50. Its path ends as *GaBr–Br + H (on 1 Sb), where Br63 is shared with Ga50.", "r²SCAN+rVV10": -0.41, "HSE06-D3(BJ)": -0.3, "rev-vdW-DF2": -0.42, "RPBE": -0.09}], "agreement": {"margin": 0.03, "all methods but RPBE": {"on_each_member's_sign": {"agree": 1, "disagree": 1}, "on_each_pair's_order": {"agree": 1, "disagree": 0}}, "all methods": {"on_each_member's_sign": {"agree": 1, "disagree": 1}, "on_each_pair's_order": {"agree": 1, "disagree": 0}}, "HSE06-D3(BJ) against r²SCAN+rVV10": {"on_each_member's_sign": {"agree": 1, "disagree": 1}, "on_each_pair's_order": {"agree": 1, "disagree": 0}, "mean_difference": 0.17, "mean_absolute_difference_as_percent_of_the_mean_size": 69.4, "mean_absolute_difference_in_changes_between_members_as_percent_of_their_mean_size": 36.4}, "rev-vdW-DF2 against r²SCAN+rVV10": {"on_each_member's_sign": {"agree": 1, "disagree": 0, "too_close_to_tell": 1}, "on_each_pair's_order": {"agree": 1, "disagree": 0}, "mean_difference": 0.03, "mean_absolute_difference_as_percent_of_the_mean_size": 16.3, "mean_absolute_difference_in_changes_between_members_as_percent_of_their_mean_size": 24.2}, "RPBE against r²SCAN+rVV10": {"on_each_member's_sign": {"agree": 1, "disagree": 1}, "on_each_pair's_order": {"agree": 1, "disagree": 0}, "mean_difference": 0.405, "mean_absolute_difference_as_percent_of_the_mean_size": 165.3, "mean_absolute_difference_in_changes_between_members_as_percent_of_their_mean_size": 51.5}}}]}